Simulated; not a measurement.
{"formula": "Hf3TiN4", "space_group": "Pm-3m", "property": "vacancy", "of": {"defect": "Ti vacancy", "charge": 0}, "method": {"name": "r²SCAN supercell, relaxed in a fixed cell", "program": "dft", "known_error": "In 25 pure metals the vacancy's energy was 0.3 eV from the measured one on average and up to 1.1 eV off; no alloy or metallic compound was checked, and of magnetic compounds only two oxides, whose O vacancies were 0.3 and 0.9 eV too high."}, "notes": ["Those differ slightly, which adds to the error of any difference between the runs, and can by itself fail a check.", "The values leave out spin–orbit coupling."], "caution": "The crystal's structure or ground state is in some doubt; see the notes after the results.", "structure": {"cell": {"a": 4.469}, "sites": [["Hf", "3c", 0, 0.5, 0.5], ["Ti", "1a", 0, 0, 0], ["N", "1b", 0.5, 0.5, 0.5], ["N", "3d", 0.5, 0, 0]], "relaxed_in": "r²SCAN", "starting_structure": "an ordered model of a disordered alloy, made by putting other elements into a structure from the Materials Project or the Crystallography Open Database and relaxing it with the learned potential PET-OMat"}, "values": {"formation_energy_with_its_atom_put_in_its_element_eV": null, "element_as": null, "change_of_net_moment_muB": null}, "ground_state": {"method": "r²SCAN", "program": "dft", "energy_above_hull_meV_per_atom": 42, "magnetic_order": "antiferromagnetic"}, "notes_on_the_results": {"notes": ["Its energy isn't settled. It changes the moments of atoms over 5.5 Å away by up to 0.7 μB, so the supercell has left the crystal's magnetic state. In a supercell of 96 atoms that repeats every 10.0 Å, the calculation gave 1.23 eV for the vacancy, against ω-Ti (space group P6/mmm, lower in r²SCAN than its usual form). The cell's net moment changed by 0.10 μB. A lone vacancy's energy in this crystal may be very different, so nothing here counts as a value. A learned potential (PET-OMat) gave DFT its first guess.", "The remaining notes are on the crystal's structure and ground state.", "Only some starts reach its moments, and DFT often gives such a metal moments that the real one lacks, so this one's may not be real.", "Relaxing the crystal in its magnetic order failed or led to another order, so its structure is not its own minimum."]}, "run_times": {"this_property": ["The learned potential PET-OMat, relaxations of a supercell with a vacancy (95 atoms, 1 defect position): 64 s on 16 vCPUs (AMD EPYC).", "r²SCAN relaxation in a fixed cell, with its SCF unconverged (95 atoms, 18 k-points, spin-polarised, 2 steps): 57 min on 16 vCPUs (AMD EPYC).", "r²SCAN relaxation in a fixed cell (95 atoms, 18 k-points, spin-polarised, 4 steps): 3.8 h on 32 vCPUs (Intel Xeon).", "r²SCAN single point, 2 runs (16 atoms, spin-polarised): 31 s (108 k-points) and 70 s (864 k-points) on 16 vCPUs (AMD EPYC).", "r²SCAN single point (95 atoms, 144 k-points, spin-polarised): 7.6 min on 32 vCPUs (AMD EPYC).", "r²SCAN single point, with its SCF unconverged (95 atoms, 18 k-points, spin-polarised): 32 min on 16 vCPUs (AMD EPYC).", "r²SCAN single point (95 atoms, 18 k-points, spin-polarised): 71 min on 32 vCPUs (Intel Xeon).", "r²SCAN relaxation in a fixed cell (96 atoms, 18 k-points, spin-polarised, 4 steps): 4.1 min on 16 vCPUs (AMD EPYC).", "Together these used 188 vCPU-hours.", "Its runs, timed or not, include those on the perfect crystal, but not any shared ones behind its element's energy."]}}